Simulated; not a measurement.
{"formula": "LaNiSn2", "space_group": "Cmcm", "property": "surface energy and work function", "of": {"face": "(1 3 1)", "termination": "Ni, with Sn at 0.54 Å beneath it as cut"}, "method": {"name": "r²SCAN on a slab", "program": "dft", "known_error": "In our r²SCAN tests, work functions were 0.2 eV too low on average and up to 0.7 (37 faces of 16 crystals), and five elements' mean surface energies within 21% of measurement; compounds' are untested."}, "notes": ["The slab has no spin, so any moment that Ni would take up at the face is left out.", "The surface stress is rough: in our test on one face of a metal, it went from 0.8 to 1.9 N/m with the mesh and the thickness.", "The cut breaks 15.1 La–Sn (3.41 to 3.65 Å), 6.0 La–Ni (3.48 Å), 6.0 Ni–Sn (2.58 Å) and 1.5 Sn–Sn (2.85 Å) bonds per nm², for the two new faces together.", "The slab is bare and stoichiometric. A learned potential (PET-OMat) chose its cut and starting positions, from which r²SCAN relaxed it. A reconstruction may have been missed, and no other thickness was tried.", "The values leave out spin–orbit coupling."], "structure": {"cell": {"a": 4.529, "b": 18.294, "c": 4.548}, "sites": [["La", "4c", 0, 0.1097, 0.25], ["Ni", "4c", 0, 0.3173, 0.25], ["Sn", "4c", 0, 0.453, 0.25], ["Sn", "4c", 0, 0.7496, 0.25]], "relaxed_in": "r²SCAN", "starting_structure": "a calculated one from the Materials Project", "slab": {"atoms": 32, "thickness_A": 11.4, "surface_cell": {"a": 6.42, "b": 10.46, "gamma": 98.9}}}, "values": {"surface_energy_J_per_m2": 0.87, "work_function_eV": 3.84, "tensile_surface_stress_averaged_over_directions_N_per_m": 0.6, "outer_atoms_move_out_from_slab_middle_A": {"Ni": -0.72}}, "ground_state": {"method": "r²SCAN", "program": "dft", "energy_above_hull_meV_per_atom": 0, "magnetic_order": "none"}, "notes_on_the_results": {"notes": ["Relaxing forms new La–Ni bonds of 2.64 Å in place of severed ones."]}, "run_times": {"this_property": ["The learned potential PET-OMat, first guess at the structure, which DFT may not use (8 atoms): 9 s on 4 vCPUs (Intel Xeon).", "The learned potential PET-OMat, screening and relaxations of candidate slabs, 3 runs (at most 112 atoms): from 28 s (1 face) to 2.5 min (13 faces) on 16 vCPUs (Intel Xeon), summing to 3.6 min.", "r²SCAN relaxation in a fixed cell, 3 runs (cell with vacuum): from 28 s (16 atoms, 64 k-points, 5 steps) to 72 s (32 atoms, 24 k-points, 5 steps) on 16 vCPUs (AMD EPYC), summing to 2.8 min.", "r²SCAN single point, 6 runs: from 25 s (8 atoms, 1,080 k-points) to 89 s (32 atoms, 54 k-points, cell with vacuum) on 16 vCPUs (AMD EPYC), summing to 4.8 min.", "Together these used 3.0 vCPU-hours.", "These runs were for 3 cuts of its faces together."]}}